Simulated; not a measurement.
{"formula": "NiGeS", "space_group": "Pca2_1", "property": "piezoelectric response", "method": {"name": "r²SCAN, from the Berry phases and stresses of strained cells, the Born charges and the vibrations at Γ, at 0 K", "program": "dft", "known_error": "In our tests of r²SCAN on three crystals like wurtzite, d₃₃ was 2 to 20% from the measured one, and a soft crystal's coefficients, or those whose electrons' and atoms' parts largely cancel, can be much further off."}, "notes": ["The coefficients are the independent ones of one domain, in Voigt's notation, with x along a and y in the plane of a and b. e is for a held strain, and d for a free crystal. Both change sign in the inverted crystal."], "caution": "Some of these results are doubtful; see the notes after them.", "values": {"largest_longitudinal_e_C_per_m2": 0.16, "largest_longitudinal_d_pC_per_N": 0.8, "largest_shear_d_pC_per_N": 2.4, "size_of_hydrostatic_d_pC_per_N": 1.1, "largest_longitudinal_g_mV_m_per_N": 3.1, "largest_thickness_coupling_k2_percent": 0.0, "largest_shear_thickness_coupling_k2_percent": 0.2, "largest_clamped_film_e31f_C_per_m2": 0.41, "largest_harvesting_figure_GPa": 0.52, "e_C_per_m2": {"e15": -0.03, "e24": -0.16, "e31": -0.4, "e32": -0.06, "e33": 0.06}, "d_pC_per_N": {"d15": -0.4, "d24": -2.4, "d31": -1.5, "d32": 0.0, "d33": 0.5}, "elastic_constants_GPa": {"C11": 273, "C12": 53.2, "C13": 51.4, "C22": 280, "C23": 44.4, "C33": 280, "C44": 67.6, "C55": 75.3, "C66": 69.6}}, "structure": {"cell": {"a": 5.618, "b": 5.65, "c": 5.594}, "sites": [["Ni", "4a", 0.0058, 0.2372, 0], ["Ge", "4a", 0.1181, 0.628, 0.1143], ["S", "4a", 0.12, 0.1309, 0.3779]], "relaxed_in": "r²SCAN", "starting_structure": "a calculated one, made by putting other elements into a structure from the Materials Project or the Crystallography Open Database and relaxing it with the learned potential PET-OMat"}, "ground_state": {"method": "r²SCAN", "program": "dft", "energy_above_hull_meV_per_atom": 11, "magnetic_order": "none"}, "notes_on_the_results": {"notes": ["The longitudinal e is largest in size along (x, y, z) = (0.84, 0.00, 0.54), at −0.16 C/m². Of that, +0.36 comes from the electrons with the atoms held, and −0.52 from the atoms' shifts, to which the vibration at 206 cm⁻¹ (52% Ge, 26% S and 22% Ni, by kinetic energy) gives −0.32.", "A plate's most nearly longitudinal thickness vibration has a coupling k² of under 0.1%, however the plate is cut. A shear thickness vibration's k² is up to 0.2%, with the normal along b. Its motion is along (x, y, z) = (0.00, 0.00, 1.00), with an e of 0.16 C/m² in size and a stiffness at zero field of 67.6 GPa. The static permittivity along that normal is 29.5.", "In a film that its substrate holds in the plane, the transverse coefficient e₃₁,f, which is the charge on its faces for a stretch in the plane, is up to 0.41 C/m² in size, with the film's normal along c. With that normal, e₃₁,f is −0.41 C/m² for a stretch along (x, y, z) = (1.00, 0.00, 0.00), against −0.07 for one across that. Of the −0.41, +0.31 comes from the electrons with the atoms held, and −0.72 from the atoms' shifts, to which the vibration at 193 cm⁻¹ (53% Ge, 26% S and 21% Ni, by kinetic energy) gives −0.89. The harvesting figure e₃₁,f²/ε is up to 0.52 GPa, with the normal along c, where the film's relative permittivity is 36.6.", "In size, the largest longitudinal d is 0.8 pC/N, along (x, y, z) = (0.00, 0.85, 0.53). The largest voltage coefficient g of a plate with electrodes on its faces, which is d over the free crystal's permittivity, both along its normal, is 3.1 mV m/N, along (x, y, z) = (0.00, 0.86, 0.50). The largest shear coefficient of any cut is 2.4 pC/N in size, with the field along b, and the shear in a plane that contains the field. The hydrostatic coefficient, which is the polarisation that an equal pressure on all sides gives, is 1.1 pC/N in size. For a field along the polar axis, in whichever sense gives the larger result, the least of the three principal strain coefficients is −0.5 pC/N. That is no further from zero than its error of 0.8 pC/N, so its sign isn't settled.", "The remaining notes are on the crystal's structure and ground state.", "The crystal lies 11 meV per atom above another structure of this formula, one from our own calculations in space group Pmn2_1.", "In r²SCAN, a gap as narrow as this crystal's is often half the real one, or less."]}, "run_times": {"this_property": ["r²SCAN DFPT Γ-point phonons, permittivity and Born charges with their ground state (12 atoms, 240 k-points, further k-points of its own for the field's response): 5.0 min on 16 vCPUs (Intel Xeon).", "r²SCAN single point with Berry-phase polarisation, 7 runs (12 atoms, 8×8×8 k-mesh): 10 to 43 s each on 16 vCPUs, summing to 2.9 min.", "Together these used 2.1 vCPU-hours."]}}